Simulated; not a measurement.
{"formula": "HgUO2(TeO3)2", "space_group": "C2/m", "property": "effective masses", "method": {"name": "r²SCAN+rVV10 without spin–orbit coupling or phonons, as the bare bands' conductivity masses, averaged over each edge's carriers at 300 K", "program": "The DFT code and BoltzTraP2 26.3.1"}, "notes": ["The layers lie in the bc plane.", "A carrier's mass is the harmonic mean over directions.", "The distance to the next band is the least at one k-point, among the states within 0.1 eV of the edge.", "A density-of-states mass gives the effective density of states at 300 K, and can lie under the conductivity mass where a band isn't parabolic.", "Values are capped at 50 mₑ. A heavier mass is only rough, and the interpolation's noise can make it far too light.", "In reality an actinide's 5f bands are much changed by spin–orbit coupling and by correlation, which are left out, so the figures for any edge that is made of them are only a rough guide.", "Coordinates of k are in the reciprocal axes of the conventional cell.", "The remaining notes are on the crystal's structure and ground state.", "Where empty 5f levels set the gap, that in r²SCAN+rVV10 can be far narrower than a hybrid functional's, and we haven't tested it against measurement.", "With spin–orbit coupling a gap in r²SCAN+rVV10 is usually too narrow, so it needn't be nearer the real one than the gap without."], "caution": "Some of these results are doubtful; see the notes after them.", "values": {"electron_mass_mₑ": "over 50", "electron_masses_by_direction_mₑ": {"at 19° from the normal to the bc plane": 44, "along b": "over 50", "at 19° from c": "over 50"}, "electron_mass_within_layers_mₑ": "over 50", "electron_density_of_states_mass_mₑ": 28, "effective_density_of_conduction_states_at_300_K_per_cm3": 3.7e+21, "conduction_bottom_at": "near k = (0.64, 0, −0.32)", "distance_to_the_next_conduction_band_eV": 0.16, "hole_mass_mₑ": 1.3, "hole_masses_by_direction_mₑ": {"at 29° from the normal to the ab plane": 0.74, "at 10° from [10−1]": 2.0, "along b": 2.1}, "hole_mass_within_layers_mₑ": 1.5, "hole_density_of_states_mass_mₑ": 1.4, "effective_density_of_valence_states_at_300_K_per_cm3": 4.1e+19, "valence_top_at": "zone-boundary point k = (1, 0, −0.5)", "distance_to_the_next_valence_band_eV": 0.7}, "structure": {"cell": {"a": 12.568, "b": 5.942, "c": 5.453, "beta": 112.2}, "sites": [["Hg", "2a", 0, 0, 0], ["U", "2d", 0, 0.5, 0.5], ["Te", "4i", 0.2148, 0, 0.7047], ["O", "4i", 0.1616, 0, 0.9862], ["O", "4i", 0.4328, 0, 0.1437], ["O", "8j", 0.1225, 0.2269, 0.4844]], "relaxed_in": "r²SCAN+rVV10", "starting_structure": "a calculated one from the Alexandria database"}, "ground_state": {"method": "r²SCAN+rVV10", "program": "dft", "energy_above_hull_meV_per_atom": 29, "magnetic_order": "none"}, "notes_on_the_results": {"notes": ["The conduction band comes within 0.02 eV of its bottom at the zone-boundary point k = (1, 0, −0.5) too.", "Electrons, whose edge lies at a point near k = (0.64, 0, −0.32): 43.6 mₑ at 19° from the normal to the bc plane, 130 along b and 160 at 19° from c, with a harmonic mean of 82. Within the layers the harmonic mean is 130. Their band comes within 0.02 eV of that edge at the zone-boundary point k = (1, 0, −0.5), where the gap counts as direct. Their density-of-states mass, with all bands and valleys, is 28.1 mₑ. At the edge's own wavevector, the next band lies 0.24 eV higher. Among the states within 0.1 eV of the edge, that vertical distance falls to about 0.16 eV.", "HSE06 puts a band edge in another valley, so the masses may differ from these."], "on_the_method": {"known_error": "We have no test on bands as narrow as its electrons', whose masses depend strongly on the functional, and whose real carriers often hop as small polarons."}}, "run_times": {"this_property": ["r²SCAN+rVV10 single point with band energies, 5 runs (12 atoms, 48 k-points): from 8 s (bands at 88 k-points) to 22 s (bands at 320 k-points) on 16 vCPUs, summing to 70 s.", "r²SCAN+rVV10 single point with band energies (12 atoms, 48 k-points, bands at 1 k-point): 14 s on 4 vCPUs (Intel Xeon).", "BoltzTraP2, band interpolation and Boltzmann transport (12 atoms, 4 bands, 527 irreducible k-points): 8 s on 4 vCPUs (AMD EPYC).", "Together these used 20 vCPU-minutes."]}}